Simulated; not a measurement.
{"formula": "GaCrV3Se8", "space_group": "R3m", "property": "magnetic ground state among collinear orders", "method": {"name": "r²SCAN", "program": "dft", "known_error": "On insulators without a U in our tests, it told rightly whether a magnet has a net moment or is an antiferromagnet in 124 of 135, missed measured ordered moments by 0.4 μB on average, and gave an order to 9 of 22 that really have none. Its competing phases and elements may have used one too. Put on one zero, their energies agreed within 0.13 meV per atom in nine of ten, but about one magnetic run in fifty ended in another state."}, "notes": ["The moments are spins alone, and a site's is that within a sphere whose radius is about 0.4 of its atom's shortest bond.", "A label such as Se1 counts that element's sites, in the structure's order."], "caution": "Some of these results are doubtful; see the notes after them.", "structure": {"cell": {"a": 7.292, "c": 18.063}, "sites": [["Ga", "3a", 0, 0, 0], ["Cr", "3a", 0, 0, 0.3761], ["V", "9b", 0.1896, 0.8104, 0.2012], ["Se", "3a", 0, 0, 0.1347], ["Se", "3a", 0, 0, 0.6253], ["Se", "9b", 0.1641, 0.8359, 0.4531], ["Se", "9b", 0.178, 0.822, 0.9501]], "relaxed_in": "r²SCAN", "starting_structure": "a calculated one from the Alexandria database"}, "values": {"magnetic_order": "ferromagnetic", "kind_of_order_is_decided_in_this_method": true, "net_moment_μB_per_formula_unit": 8.0, "magnetisation_T": 0.34, "site_moments_μB": {"Cr": 2.91, "V": 1.68, "Se1": -0.09, "Se2": -0.13, "Se3": -0.15, "Se4": -0.08}, "list_of_orders": [{"order": "parallel spins", "energy_meV_per_magnetic_atom": 0}, {"order": "spins opposed in none of the Cr–V pairs at 3.39 Å and 1/3 at 3.96 Å", "energy_meV_per_magnetic_atom": 11.7}, {"order": "spins opposed in none of the Cr–V pairs at 3.39 Å and all at 3.96 Å", "energy_meV_per_magnetic_atom": 14.7}, {"order": "spins opposed in all of the Cr–V pairs at 3.39 Å and none at 3.96 Å", "energy_meV_per_magnetic_atom": 21}, {"order": "Cr opposed to V (spins opposed in all of the Cr–V pairs at 3.39 Å and all at 3.96 Å)", "energy_meV_per_magnetic_atom": 36}]}, "ground_state": {"method": "r²SCAN", "program": "dft", "energy_above_hull_meV_per_atom": 0}, "notes_on_the_results": {"notes": ["By their coarse meshes of k-points, the list's energies can be several meV off.", "This is the lowest state found from ten collinear starts. The list's distances and energies, per Cr or V atom, are from rougher runs with fewer k-points, on the structure relaxed from parallel spins. With the two compared states relaxed and with the full k-points, the best other state lies 11.7 meV per Cr or V atom higher. The list leaves out further states, from +36 up.", "Calculated moments can open a gap as narrow as this crystal's in one that is really a metal, as r²SCAN's do in TaSe₂, though a real gap may also be wider."]}}